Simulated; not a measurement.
{"formula": "Ba4Ga4SnSe12", "space_group": "P-42_1c", "property": "the gap in a hybrid whose share of exact exchange follows the crystal's screening", "method": {"name": "a dielectric-dependent hybrid, starting from the crystal as relaxed in r²SCAN+rVV10", "program": "dft", "run_in": "DD-r²SCANH with spin–orbit coupling", "in_general": "DD-r²SCANH is r²SCAN with a share 1/ε∞ of exact exchange at every range. Elements beyond Ni bring spin–orbit coupling, except beside some lanthanides. Zero-point motion, narrowing wide gaps by up to 1 eV, is omitted. Allowing for both, over 39 solids (Riemelmoser et al., 2026, Nat. Commun. 17, 8323) its mean error was 0.1 eV for gaps under 4.5 eV and 0.4 above. HSE06 rivals it only below 2 eV. The DFT code gives the permittivity and the levels, and our own scripts find the band edges among them.", "caveats": ["This hybrid has no fitted number, but its authors chose r²SCAN as its base by agreement with measured band gaps, and this crystal may have been among those compared."]}, "values": {"band_gap_by_DD-r²SCANH_in_eV": 2.75, "excess_of_the_least_direct_gap_over_the_band_gap_by_DD-r²SCANH_in_eV": 0, "electronic_permittivity_by_r²SCAN": 6.0}, "structure": {"cell": {"a": 13.663, "c": 6.487}, "sites": [["Ba", "8e", 0.0207, 0.3062, 0.4534], ["Ga", "8e", 0.1431, 0.7556, 0.9477], ["Sn", "2a", 0, 0, 0], ["Se", "8e", 0.0138, 0.6417, 0.9559], ["Se", "8e", 0.0919, 0.8947, 0.7422], ["Se", "8e", 0.1961, 0.794, 0.2924]], "relaxed_in": "r²SCAN+rVV10", "starting_structure": "a measured one from the Crystallography Open Database"}, "notes_on_the_results": {"notes": ["The DFT code calculated the crystal as relaxed in r²SCAN+rVV10, with no atom moved, in the dielectric-dependent hybrid DD-r²SCANH, which here is r²SCAN with 16.7% exact exchange at every range.", "That share is the inverse of the electronic permittivity, which by perturbation theory in r²SCAN is 6.00, the mean of the principal values 5.89, 5.89 and 6.23.", "Band gap in DD-r²SCANH, with spin–orbit coupling: 2.75 eV, direct, at Γ. Without the coupling the band gap is 2.88 eV."]}, "run_times": {"this_calculation": ["r²SCAN DFPT permittivity and Born charges with their ground state (42 atoms, 12 k-points, further k-points of its own for the field's response): 3.3 min on 16 vCPUs (AMD EPYC).", "r²SCAN-based global hybrid single point with band energies (42 atoms, 4 k-points, bands at 6 k-points): 9.8 min on 32 vCPUs (AMD EPYC).", "r²SCAN+SOC single point with band energies (42 atoms, 6 k-points, with a search for the band edges over many further k-points): 6 s on one H100 GPU.", "r²SCAN-based global hybrid+SOC single point (42 atoms, 4 k-points): 67 min on 32 vCPUs (AMD EPYC).", "Together these used 42 vCPU-hours and 6 s of an H100."]}}